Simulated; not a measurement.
{"formula": "In3CrS6", "space_group": "R3", "property": "altermagnetism and spin splitting", "method": {"name": "r²SCAN", "program": "dft", "known_error": "Its classing of a given order agreed with a second analysis for all 137 antiferromagnets in our tests, so it is as sure as the calculated order and structure."}, "notes": ["These values belong to the calculated collinear order, which may well not be the real one, and another order would have others.", "The remaining notes are on the crystal's structure and ground state.", "r²SCAN can choose the wrong magnetic order, or give one to a crystal that really has none."], "caution": "The crystal's structure or ground state is in some doubt; see the notes after the results.", "structure": {"cell": {"a": 6.464, "c": 17.321}, "sites": [["In", "3a", 0, 0, 0], ["In", "3a", 0, 0, 0.2067], ["In", "3a", 0, 0, 0.4897], ["Cr", "3a", 0, 0, 0.6961], ["S", "9b", 0.0362, 0.3405, 0.7677], ["S", "9b", 0.0456, 0.6694, 0.2717]], "relaxed_in": "r²SCAN", "starting_structure": "a calculated one from the Alexandria database"}, "values": {"is_altermagnet": false, "largest_spin_moment_within_a_sphere_μB": 2.75}, "ground_state": {"method": "r²SCAN", "program": "dft", "energy_above_hull_meV_per_atom": 40, "magnetic_order": "antiferromagnetic"}, "notes_on_the_results": {"notes": ["In the calculated order, spins are opposed in 2/3 of the Cr–Cr pairs at 6.46 Å and in 1/3 at 6.87 Å. The real crystal's pattern can be another.", "It isn't an altermagnet, since a translation takes one spin's atoms to the other's, which makes the two spins' bands the same at every k-point. None of the orders that were searched is one.", "The remaining notes are on the crystal's structure and ground state.", "Without a U, the gap in r²SCAN of a compound with moments on an open d shell can be several times too narrow."]}}